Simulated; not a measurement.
{"formula": "Ni3S2", "space_group": "R32", "property": "sound speeds, the Debye temperature, and rough estimates of the thermal conductivity", "method": {"name": "Christoffel's equation for sound, starting from the crystal as relaxed in r²SCAN+D3", "program": "dft", "run_in": "r²SCAN+D3", "by_quantity": ["Debye temperature, longitudinal speed of sound, transverse speed of sound: r²SCAN+D3, from the elastic constants"], "in_general": "The elastic constants, from strained cells in the ground state's own method, give the speeds and the Debye temperature. Cahill's model gives the conductivity of a glass, and Slack's formula a rough one for the crystal, with no scattering calculated and the anharmonicity guessed from Poisson's ratio. In our test on 51 measured crystals, with r²SCAN's elastic constants, Slack's was typically off by a factor of 2.6, either way. The ground state's own program gives the stresses. Our own scripts fit the elastic constants to them, and apply the published formulas."}, "structure": {"cell": {"a": 5.648, "c": 7.02}, "sites": [["Ni", "9d", 0.7448, 0, 0], ["S", "6c", 0, 0, 0.2468]], "relaxed_in": "r²SCAN+D3", "starting_structure": "a measured one from the Crystallography Open Database"}, "values": {"longitudinal_sound_speed_of_a_polycrystal_in_km/s": 6.09, "shear_sound_speed_of_a_polycrystal_in_km/s": 3.22, "Debye_mean_of_the_sound_speeds_in_km/s": 3.59, "highest_sound_speed_in_any_direction_in_km/s": 6.28, "lowest_sound_speed_in_any_direction_in_km/s": 2.95, "acoustic_impedance_of_a_polycrystal_in_MRayl": 37.6, "Debye_temperature_from_the_elastic_constants_in_K": 455, "least_lattice_thermal_conductivity_at_300_K_by_Cahill's_model_in_W/(m_K)": 1.08, "lattice_thermal_conductivity_at_300_K_by_Slack's_formula_in_W/(m_K)": null}, "notes_on_the_results": {"notes": ["Sound, from the elastic constants by the DFT code's r²SCAN+D3: in a polycrystal 6.09 km/s lengthwise and 3.22 in shear, from a bulk modulus of 144 GPa, a shear modulus of 63.8 GPa and a density of 6.17 g/cm³. Its acoustic impedance is 37.6 MRayl.", "The three waves' speeds in km/s are 6.27, 3.22 and 2.95 along a; 6.24, 3.14 and 3.14 along c. Over all directions they range from 2.95 to 6.28.", "Debye temperature: 455 K, from a mean speed of 3.59 km/s, which is over the single crystal's directions and weights the slowest waves most.", "Cahill's model gives 1.08 W/(m K) at 300 K for the conductivity that its lattice would have as a glass, which is roughly the least that it could have.", "In r²SCAN+D3 it is a metal, whose electrons carry and scatter heat, so Slack's estimate is left out."]}, "run_times": {"this_calculation": ["r²SCAN+D3 relaxation in a fixed cell for the elastic constants, 4 runs (5 atoms, 17×17×17 k-mesh, 4 steps): 94 s to 4.8 min each on 16 vCPUs, summing to 13 min."]}}